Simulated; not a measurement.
{"formula": "Co2TaIn", "space_group": "Fm-3m", "property": "magnetocrystalline anisotropy and orbital moments", "method": {"name": "r²SCAN with spin–orbit coupling, by second variation with a local stand-in for r²SCAN's exchange–correlation kernel in the spins' response", "program": "dft", "known_error": "We haven't tested its orbital moments against measurements."}, "notes": ["Orbital moments are means over a site's atoms, within atomic spheres, in second variation, and positive where parallel to the atom's spin.", "The finest k-mesh has 729 points, with 45 empty bands and a smearing of 0.1 eV.", "The remaining notes are on the crystal's structure and ground state.", "r²SCAN can give a metal moments that are too large, or that the real one lacks, and can choose the wrong order."], "values": {"anisotropy_constant_MJ_per_m3": null, "spin_magnetisation_T": 0.41, "orbital_moments_μB": {"spins along a": {"Co": 0.055, "Ta": 0.002}}}, "structure": {"cell": {"a": 6.123}, "sites": [["Co", "8c", 0.25, 0.25, 0.25], ["Ta", "4a", 0, 0, 0], ["In", "4b", 0.5, 0.5, 0.5]], "relaxed_in": "r²SCAN", "starting_structure": "a calculated one from the Alexandria database"}, "ground_state": {"method": "r²SCAN", "program": "dft", "energy_above_hull_meV_per_atom": 0, "magnetic_order": "ferromagnetic"}, "notes_on_the_results": {"notes": ["Spin–orbit coupling is added to the collinear state by second variation. In r²SCAN the spin moments within atomic spheres are Co 1.20, Ta −0.13 μB.", "The crystal and its order are cubic, so to second order in the coupling no direction is favoured. The fourth-order constant that is left isn't calculated. In a metal it is usually some hundredths of a MJ/m³, but can be much more where an atom has a large orbital moment."]}, "run_times": {"this_property": ["r²SCAN single point with force-theorem magnetic anisotropy (4 atoms, 9×9×9 k-mesh, spin-polarised): 29 s on 4 vCPUs (Intel Xeon)."]}}